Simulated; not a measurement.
{"formula": "BaIn2Sn4", "space_group": "Cmmm", "property": "orbital make-up of the electronic states", "method": {"name": "r²SCAN, with Löwdin's projections of the states", "program": "our DFT code", "known_error": "In our tests on 61 crystals, our DFT code and VASP agreed within 0.05 eV on a centre and 1 point on a share nine times in ten, but another choice of orbitals often changes a share by 10 to 60% of itself, and typically moves a centre by 0.1 eV, or by 0.3 for an early metal's d and 0.7 for a metal's p."}, "notes": ["Our DFT code projects the states on free atoms' orbitals, made orthogonal by Löwdin's method, and our own script averages over energy, so counts and shares are approximate.", "A shell's centre is the mean energy of the middle 80% of its filled states, over all its element's atoms, and its marks are the means around their 10% and 90% points. Its count includes its share of the bonds, so a formally empty shell has one too.", "Energies are from the Fermi level, and states are counted down to −17 eV. A shell may have gaps between its marks, so its centre is a mean and needn't be a level. Weight in a distant band can pull a mark far out, and the centre too.", "Densities of states are of both spins, and are converged to about 5%, except beside narrow peaks and in dips. Those at the Fermi level are averaged over about 0.1 eV, so beside a steep edge they take in its tail.", "The rest of the states lies in shells that aren't named, such as most elements' outer s, or in no orbital, as between the atoms. Most metals' empty p shells aren't projected on, so their neighbours' counts and shares take in part of that weight.", "The empty d shell of Ba is projected on for the shares, and not for the counts.", "The d shell of Ba is wide enough to take in part of the neighbours' states, so its weight at the Fermi level can be too high.", "These states are calculated without spin–orbit coupling, which would split Ba 5p, In 5p and Sn 5p.", "The remaining notes are on the crystal's structure and ground state.", "r²SCAN puts grey tin, the reference for Sn, about 0.1 eV per atom too far below white tin, the metal (against the real difference in Mehl et al., arXiv:2010.07168). So a metal's formation energy can be about 0.1 eV too high for each Sn atom, as our fit to measured intermetallics also finds, with a wide scatter. That changes its energy above the hull only where elemental Sn is a competing phase."], "values": {"filled_shells": {"Ba 5p": {"electrons_per_atom": 6.0, "centre_eV": -14.52, "lower_mark_eV": -14.6, "upper_mark_eV": -14.5}, "In 5s": {"electrons_per_atom": 1.2, "centre_eV": -5.55, "lower_mark_eV": -9.0, "upper_mark_eV": -1.6}, "In 5p": {"electrons_per_atom": 2.1, "centre_eV": -3.41, "lower_mark_eV": -8.5, "upper_mark_eV": -0.7}, "Sn 5s": {"electrons_per_atom": 1.5, "centre_eV": -6.91, "lower_mark_eV": -9.9, "upper_mark_eV": -2.5}, "Sn 5p": {"electrons_per_atom": 2.6, "centre_eV": -2.8, "lower_mark_eV": -7.8, "upper_mark_eV": -0.6}}, "states_at_the_fermi_level_per_eV_per_atom": 0.4, "mean_states_per_eV_per_atom_in_ranges_from_the_fermi_level": {"−1.5 to 0 eV": 0.49, "−0.3 to 0 eV": 0.41, "0 to 0.3 eV": 0.43, "0 to 1.5 eV": 0.44}, "shares_at_the_fermi_level_percent": {"Sn 5p": 53, "In 5p": 19, "Sn 5s": 9, "Ba 5d": 9, "In 5s": 5, "the rest": 4}, "states_at_the_fermi_level_per_eV_per_atom_of_its_element": {"Ba 5d": 0.26, "In 5s": 0.077, "In 5p": 0.27, "Sn 5s": 0.066, "Sn 5p": 0.37}}, "structure": {"cell": {"a": 5.74, "b": 13.817, "c": 5.441}, "sites": [["Ba", "2a", 0, 0, 0], ["In", "4j", 0, 0.3957, 0.5], ["Sn", "4i", 0, 0.2849, 0], ["Sn", "4j", 0, 0.1741, 0.5]], "relaxed_in": "r²SCAN", "starting_structure": "a calculated one from the Alexandria database"}, "ground_state": {"method": "r²SCAN", "program": "our DFT code", "energy_above_hull_meV_per_atom": 104, "magnetic_order": "none"}, "notes_on_the_results": {"notes": ["Within 1.5 eV of the Fermi level the density of states, per eV and atom and averaged over about 0.1 eV, is highest (0.64) at −1.05 eV. Within 1.5 eV of the Fermi level it is lowest (0.40) at −0.10 eV."]}, "run_times": {"this_property": ["Our DFT code, r²SCAN single point with density of states, 2 runs (7 atoms, 7×7×7 k-mesh, 2,028-point k-mesh for the density of states): 27 s each on 16 vCPUs (AMD EPYC).", "Of these, the runs added for the analysis of the shells (methods run: r²SCAN) used 7.2 vCPU-minutes.", "Of these, the runs added for the analysis of the Fermi level (methods run: r²SCAN) used 7.2 vCPU-minutes.", "A calculation may also rest on runs that weren't added for it."]}}